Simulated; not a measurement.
{"formula": "La2YMg9", "space_group": "R-3m", "property": "relaxed structure and formation energy", "method": {"name": "r²SCAN", "program": "dft", "known_error": "On alloys and other crystals with few anions or none in our tests, it missed measured formation enthalpies by 0.05 eV per atom and volumes by 1.5% on average. Its competing phases and elements may have used any of our builds. Put on one zero, their energies agreed within 0.13 meV per atom in nine of ten, but about one magnetic run in fifty ended in another state."}, "notes": ["A learned potential took the relaxation's first steps, and DFT finished it. No distortion of lower symmetry was looked for, except any that an order of spins or orbitals brings, so the crystal may be unstable against one.", "The hull is built from a list of measured and predicted phases of these elements, in the same method. Most of those were relaxed by a learned potential and then loosely by DFT, which in a few left the potential's cell as it was.", "In our tests the cohesive energies of 22 transition metals missed by 0.4 eV per atom on average, and a compound carries its elements' errors in proportion.", "The states at the Fermi level are averaged over about 0.1 eV.", "A label such as Mg1 counts that element's sites, in the structure's order.", "The formation energy is relative to double hcp La, hcp Y (ferromagnetic in r²SCAN, unlike the real metal; the moments lower that metal by about 40 meV per Y atom) and hcp Mg.", "Our list of phases has no other structure of this formula, so none was compared."], "values": {"formation_energy_eV_per_atom": -0.075, "energy_above_hull_meV_per_atom": 59, "cohesive_energy_eV_per_atom": 2.36, "band_gap_eV": 0.0, "states_at_fermi_level_per_eV_per_atom": 0.75, "unenhanced_sommerfeld_coefficient_mJ_per_K2_per_mol_of_atoms": 1.78, "density_g_per_cm3": 3.03, "volume_Å3_per_atom": 26.7, "magnetic_order": "none", "dimensions_of_bonding": 3, "is_polar": false, "nearest_neighbours_Å": {"Mg–Mg": 3.0, "Y–Mg": 3.52, "La–Mg": 3.57}, "neighbours": {"La": "12 Mg (6 at 3.57, 3 at 3.59 and 3 at 3.66 Å), 3 La at 3.77 Å and 1 Y at 4.29 Å", "Y": "18 Mg (6 at 3.52 and 12 at 3.91 Å) and 2 La at 4.29 Å", "Mg1": "6 Mg at 3.09 Å and 6 La at 3.59 Å [icosahedron]", "Mg2": "9 Mg (3 at 3.00, 3 at 3.02 and 3 at 3.52 Å) and 3 Y at 3.52 Å", "Mg3": "7 Mg at 3.00 to 3.09 Å, 3 La (2 at 3.57 and 1 at 3.66 Å) and 2 Y at 3.91 Å [icosahedron]"}, "lowest_mixture_of_other_formulas": [{"formula": "LaMg3", "space_group": "Fm-3m", "share_of_atoms": 0.667, "formation_energy_eV_per_atom": -0.152, "structure_is_from": "the Materials Project"}, {"formula": "YMg3", "space_group": "Fm-3m", "share_of_atoms": 0.333, "formation_energy_eV_per_atom": -0.097, "structure_is_from": "the Materials Project"}], "energy_above_that_mixture_meV_per_atom": 59}, "structure": {"cell": {"a": 6.099, "c": 29.841}, "sites": [["La", "6c", 0, 0, 0.1439], ["Y", "3a", 0, 0, 0], ["Mg", "3b", 0, 0, 0.5], ["Mg", "6c", 0, 0, 0.334], ["Mg", "18h", 0.1654, 0.8346, 0.2515]], "relaxed_in": "r²SCAN", "before_relaxation": {"source": "a calculated one from the Alexandria database", "space_group": "R-3m", "cell": {"a": 6.106, "c": 29.799}, "sites": [["La", "6c", 0, 0, 0.1421], ["Y", "3a", 0, 0, 0], ["Mg", "3b", 0, 0, 0.5], ["Mg", "6c", 0, 0, 0.3339], ["Mg", "18h", 0.1653, 0.8347, 0.2514]]}}, "notes_on_the_results": {"notes": ["No lower state came from starting with parallel or opposed spins. The first, coarse run had moments, which died in the relaxation."]}, "run_times": {"relaxation_and_ground_state": ["The learned potential PET-MAD, first guess at the structure, which DFT may not use (12 atoms): 11 s on 4 vCPUs (AMD EPYC).", "r²SCAN single point, 7 runs (12 atoms): from 8 s (108 k-points, light settings) to 23 s (108 k-points, spin-polarised, light settings) on 4 vCPUs (Intel Xeon), summing to 1.8 min.", "r²SCAN single point, 4 runs (24 atoms, 64 k-points, spin-polarised, light settings): 9 to 21 s each on 16 vCPUs (AMD EPYC), summing to 60 s.", "r²SCAN relaxation, 2 runs (12 atoms, 108 k-points, spin-polarised, 5 steps): 11 to 16 s each on 16 vCPUs.", "r²SCAN single point with band energies (12 atoms, 196 k-points, bands at 98 k-points): 9 s on 16 vCPUs (AMD EPYC).", "Together these used 34 vCPU-minutes."]}}